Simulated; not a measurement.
{"formula": "CaLaAgSe3", "space_group": "Cmcm", "property": "band gap under pressure", "method": {"name": "r²SCAN+rVV10, from cells of slightly less and more volume with the shape and atoms relaxed, at 0 K", "program": "dft", "known_error": "In our tests of r²SCAN on nine mostly stiff crystals without moments, the gap's dE/d ln V was on average 1.0 eV from the measured one and its dE/dP 7 meV per GPa, though a soft crystal's error per GPa can be many times that."}, "notes": ["The remaining notes are on the crystal's structure and ground state.", "r²SCAN+rVV10 puts Cu's and Ag's filled d levels too high, so such a compound's gap is typically 0.6 to 1.1 eV too narrow, and can close."], "caution": "Some of these results are doubtful; see the notes after them.", "structure": {"cell": {"a": 4.165, "b": 13.494, "c": 11.115}, "sites": [["Ag", "4c", 0, 0.4792, 0.25], ["Ca", "4c", 0, 0.7593, 0.25], ["La", "4a", 0, 0, 0], ["Se", "4c", 0, 0.101, 0.25], ["Se", "8f", 0, 0.3515, 0.0736]], "relaxed_in": "r²SCAN+rVV10", "starting_structure": "a calculated one from the Alexandria database"}, "values": {"gap_slope_with_pressure_meV_per_GPa": -22.4, "gap_slope_with_log_volume_eV": 1.07, "least_direct_gap_slope_with_log_volume_eV": 0.61, "hydrostatic_bulk_modulus_GPa": 47.8}, "ground_state": {"method": "r²SCAN+rVV10", "program": "dft", "energy_above_hull_meV_per_atom": 83, "band_gap_eV": 1.8, "magnetic_order": "none"}, "notes_on_the_results": {"notes": ["With 2% less and more volume (steps of 0.02 in ln V), and the shape and atoms relaxed, the pressure changes by +1.00 and −0.91 GPa, which is a bulk modulus of 47.8 GPa. Each 1% of volume changes a by 0.25%, b by 0.35% and c by 0.40%.", "The r²SCAN+rVV10 gap changes by −22 meV when squeezed and by +21 meV when stretched, so dE/d ln V is 1.07 eV and dE/dP is −22.4 meV per GPa.", "The least direct gap changes by −13 meV when squeezed and by +11 meV when stretched, so its dE/d ln V is 0.61 eV and its dE/dP is −12.7 meV per GPa.", "A slope of under 1 eV in the volume is within the method's error, so even its sign is unsure."]}, "run_times": {"this_property": ["r²SCAN+rVV10 relaxation in a fixed cell, 6 runs (12 atoms, 144 k-points): from 8 s (1 step) to 35 s (4 steps) on 16 vCPUs, summing to 2.1 min.", "r²SCAN+rVV10 single point with band energies, 3 runs (12 atoms, 40 k-points, bands at 31 k-points): 27 to 29 s each on 4 vCPUs (Intel Xeon), summing to 84 s.", "Together these used 39 vCPU-minutes."]}}